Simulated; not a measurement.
{"formula": "ZnMnCr4Se8", "space_group": "F-43m", "property": "band gap", "method": {"name": "HSE06, without phonons or spin–orbit coupling", "program": "dft", "known_error": "In our tests on 44 magnetic insulators of 3d metals, HSE06 missed the measured gap, mostly an edge of absorption, by 0.7 eV on average, and was usually too wide."}, "notes": ["The least direct gap is taken within one spin.", "HSE06's band edges were sought on its k-mesh, at points where the ground state's bands lie at or near their edges, and where its own levels pointed to a narrower gap. So a place that symmetry doesn't fix is usually taken from those bands, and is only rough.", "HSE06 can open a false gap in a magnetic chalcogenide, pnictide or intermetallic compound of V, Cr, Fe, Co or Ni that is really a metal, or make a real gap far too wide: in one of our tests three times the measured one.", "Coordinates of k are in the reciprocal axes of the conventional cell.", "The remaining notes are on the crystal's structure and ground state.", "r²SCAN can choose the wrong magnetic order, or give one to a crystal that really has none."], "caution": "The crystal's structure or ground state is in some doubt; see the notes after the results.", "structure": {"cell": {"a": 10.598}, "sites": [["Zn", "4a", 0, 0, 0], ["Mn", "4c", 0.25, 0.25, 0.25], ["Cr", "16e", 0.6251, 0.6251, 0.6251], ["Se", "16e", 0.3857, 0.3857, 0.3857], ["Se", "16e", 0.8656, 0.8656, 0.8656]], "relaxed_in": "r²SCAN", "starting_structure": "a guess, made by putting other elements into another crystal's structure, and relaxing or resizing it with learned potentials"}, "values": {"band_gap_eV": 1.21, "gap_type": "indirect", "valence_top_at": "Γ", "conduction_bottom_at": "near k = (0.86, 0, 0)", "least_direct_gap_eV": 1.81, "least_direct_gap_at": "near k = (0.67, 0, 0)"}, "ground_state": {"method": "r²SCAN", "program": "dft", "energy_above_hull_meV_per_atom": 0, "band_gap_eV": 0.76, "magnetic_order": "ferromagnetic"}, "notes_on_the_results": {"notes": ["Both edges belong to the majority spin.", "The remaining notes are on the crystal's structure and ground state.", "The gap depends on the magnetic order: on the k-points of the final runs in r²SCAN, an order with opposed spins at +9.5 meV per Mn or Cr atom has a gap about 0.4 eV wider than the given order's."]}, "run_times": {"this_property": ["HSE06 single point with band energies (14 atoms, 3×3×3 k-mesh, bands at 5 k-points, spin-polarised): 95 s on 16 vCPUs (AMD EPYC).", "PBEsol+U single point, 6 runs (14 atoms, 2×2×2 k-mesh, spin-polarised): 7 to 15 s each on 4 vCPUs (AMD EPYC), summing to 69 s.", "PBEsol+U search for the lowest filling of the orbitals (14 atoms, 2×2×2 k-mesh, spin-polarised, light settings): 8 s on 4 vCPUs (AMD EPYC).", "HSE06 single point with band energies (14 atoms, 3×3×3 k-mesh, bands at 5 k-points, spin-polarised): 3.9 min on 16 vCPUs (AMD EPYC).", "Together these used 92 vCPU-minutes."]}}